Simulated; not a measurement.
{"formula": "Rb2NpF6", "space_group": "P-31m", "property": "relaxed structure and formation energy", "method": {"name": "r²SCAN", "program": "dft", "known_error": "On compounds of Pa to Cm in our tests, with or without rVV10, it missed over 50 measured formation enthalpies by 0.07 to 0.08 eV per atom and 147 volumes by 2.2% on average. Its competing phases and elements may have used any of our builds."}, "notes": ["A learned potential took the relaxation's first steps, and DFT finished it. No distortion of lower symmetry was looked for, except any that an order of spins or orbitals brings, so the crystal may be unstable against one.", "The values with spin–orbit coupling rest on a further run, with no atom moved and the spins started along c. All the others leave it out. With Pa to Cm we haven't tested the coupling's effect on the formation energy against measurement, and it can differ much between functionals and between programs.", "In our tests the cohesive energies of Th to Cm missed by up to 1 eV per atom.", "The formation energy is relative to bcc Rb, α-Np and F₂ molecules.", "A partly filled 5f shell has several states in r²SCAN, and a calculation can end in one that is up to 0.1 eV per atom above the lowest, with another gap and another ranking of the magnetic orders.", "The moments on neptunium are the spins alone, without the orbital moment, which opposes the spin and is usually as large or larger. The real moments on neptunium, and their order, may be quite different, or they may vanish.", "Neptunium has no stable isotope, so this crystal is radioactive.", "r²SCAN can choose the wrong magnetic order, or give one to a crystal that really has none."], "caution": "Some of these results are doubtful; see the notes after them.", "values": {"formation_energy_eV_per_atom": -3.58, "energy_above_hull_meV_per_atom": 49, "cohesive_energy_eV_per_atom": 4.82, "band_gap_eV": 2.04, "gap_is_direct": true, "least_direct_gap_eV": 2.04, "density_g_per_cm3": 4.4, "volume_Å3_per_atom": 21.9, "magnetic_order": "ferromagnetic", "kind_of_order_is_decided_in_this_method": false, "net_moment_μB_per_formula_unit": 3.0, "formation_energy_with_spin_orbit_eV_per_atom": -3.58, "band_gap_with_spin_orbit_eV": 1.95, "dimensions_of_bonding": 3, "is_polar": false, "nearest_neighbours_Å": {"Np–F": 2.18, "Rb–F": 2.8}, "neighbours": {"Rb": "6 F at 2.80 Å [RbF₆ octahedron, angles 72 to 98°]", "Np": "6 F at 2.18 Å [NpF₆ octahedron]", "F": "1 Np at 2.18 Å and 2 Rb at 2.80 Å"}, "shortest_distances_of_other_pairs_Å": {"Rb–Rb": 3.82}, "lowest_mixture_of_other_formulas": [{"formula": "Rb3NpF7", "space_group": "Cm", "share_of_atoms": 0.611, "formation_energy_eV_per_atom": -3.499, "structure_is_from": "OQMD"}, {"formula": "Rb7Np6F32", "space_group": "R-3", "share_of_atoms": 0.312, "formation_energy_eV_per_atom": -3.715, "structure_is_by_analogy": true}, {"formula": "RbNp2F8", "space_group": "C2/m", "share_of_atoms": 0.076, "formation_energy_eV_per_atom": -3.944, "structure_is_from": "Alexandria"}], "energy_above_that_mixture_meV_per_atom": 20}, "structure": {"cell": {"a": 6.62, "c": 5.194}, "sites": [["Rb", "2c", "1/3", "2/3", 0], ["Np", "1b", 0, 0, 0.5], ["F", "6k", 0.2727, 0, 0.2662]], "relaxed_in": "r²SCAN", "before_relaxation": {"source": "a calculated one from the Alexandria database", "space_group": "P-31m", "cell": {"a": 6.657, "c": 5.301}, "sites": [["Rb", "2c", "1/3", "2/3", 0], ["Np", "1b", 0, 0, 0.5], ["F", "6k", 0.2715, 0, 0.2702]]}}, "notes_on_the_results": {"notes": ["The hull is built from a list of measured and predicted phases of these elements, in the same method. Most of those were relaxed by a learned potential and then loosely by DFT, which in a few left the potential's cell as it was. Where a further search of such a phase's structure and magnetic order ended lower and lowers the hull, that result counts.", "The crystal lies 49 meV per atom above another structure of this formula, one built by analogy with a form of Rb₂UF₆, in space group Cmcm. That structure has a formation energy of −3.629 eV per atom and 17.5 Å³ per atom, and is listed with 18 atoms in its primitive cell. On its own mesh of k-points, that structure's gap is 1.6 eV in r²SCAN (a full calculation may find another magnetic order, and a gap that differs by about 1 eV).", "The magnetic order is undecided, since the lowest states are too close to rank with confidence.", "The band gap is direct, at A. Both edges of the gap belong to the majority spin. The conduction bands are as low at L, to within 0.01 eV. r²SCAN puts the filled 5f levels of neptunium too high and the empty ones too low, so the real gap may be much wider than r²SCAN's, as it was by 1.5 to 2 eV in our tests of three dioxides."]}, "run_times": {"relaxation_and_ground_state": ["The learned potential PET-OMat, first guess at the structure, which DFT may not use (9 atoms): 11 s on 4 vCPUs (AMD EPYC).", "r²SCAN single point, 8 runs (9 atoms): from 14 s (175 k-points, light settings) to 83 s (96 k-points, spin-polarised, light settings) on 4 vCPUs (Intel Xeon), summing to 4.5 min.", "r²SCAN single point, 6 runs (spin-polarised): from 19 s (18 atoms, 100 k-points, light settings) to 63 s (18 atoms, 96 k-points, light settings) on 16 vCPUs (Intel Xeon), summing to 4.4 min.", "r²SCAN relaxation, 3 runs (spin-polarised): from 55 s (18 atoms, 24 k-points, 7 steps) to 2.4 min (9 atoms, 48 k-points, 12 steps) on 16 vCPUs, summing to 4.3 min.", "r²SCAN single point with band energies, 2 runs (9 atoms, 192 k-points, spin-polarised): 61 s (bands at 27 k-points) and 69 s (bands at 85 k-points) on 16 vCPUs (Intel Xeon).", "r²SCAN single point with band energies (9 atoms, 36 k-points, bands at 12 k-points, spin-polarised): 41 s on 4 vCPUs (Intel Xeon).", "r²SCAN+SOC single point with band energies (9 atoms, 36 k-points, bands at 12 k-points): 33 s on 16 vCPUs (Intel Xeon).", "Together these used 3.4 vCPU-hours."]}}